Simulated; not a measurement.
{"formula": "Mg2VO4", "space_group": "I4_1/amd", "property": "electronic permittivity and Born charges", "method": {"name": "HSE06 perturbation theory, with the ions held, on the structure from r²SCAN+U (U = 1 eV on V), in its magnetic order", "program": "dft", "known_error": "In our tests of HSE06 on 15 magnetic insulators, beside four in which it gave no value or didn't finish, the electronic permittivity was typically 6% from the measured one, and no crystal's mean error was much over 10%, except in two compounds of Eu, whose values were 20 and 51% too high."}, "notes": ["The indices and the reflectance, at normal incidence, hold well below the gap and above the vibrations, and the polarisability is by Clausius and Mossotti's relation. A single permittivity is a mean over directions, and the single index and the reflectance follow from the mean electronic permittivity. The principal indices are listed lowest first, and the birefringence is their spread.", "Tensors have x along a and y in the plane of a and b, and a Born tensor is that of the atom at its site's listed position, with a row for each direction of the field.", "The structure's stability wasn't tested in HSE06.", "The remaining notes are on the crystal's structure and ground state.", "A real form can lie above another if it is made at high pressure or temperature. DFT can also misrank two forms, as r²SCAN puts rutile above anatase, and hcp Co above bcc.", "r²SCAN+U can choose the wrong magnetic order, or give one to a crystal that really has none.", "A U can give moments to a compound with one d electron that really has none, as it does the metal SrVO₃, and VO₂, whose ions really pair."], "caution": "Some of these results are doubtful; see the notes after them.", "structure": {"origin_choice": 2, "cell": {"a": 5.84, "c": 8.467}, "sites": [["Mg", "8c", 0, 0, 0], ["V", "4b", 0, 0.25, 0.375], ["O", "16h", 0, 0.0018, 0.2454]], "relaxed_in": "r²SCAN+U (U = 1 eV on V)", "starting_structure": "a calculated one from the Materials Project"}, "values": {"electronic_permittivity": 3.64, "refractive_index": 1.91, "principal_refractive_indices": [1.895, 1.913, 1.913], "birefringence": 0.018, "reflectance_below_the_gap": 0.097, "electronic_polarisability_Å3_per_formula_unit": 8.06, "electronic_permittivity_tensor": [[3.66, 0, 0], [0, 3.66, 0], [0, 0, 3.59]], "born_charges_e": [{"site": "Mg", "mean": 2.39, "tensor": [[2.82, 0, 0], [0, 1.96, 0.6], [0, 0.55, 2.38]]}, {"site": "V", "mean": 3.77, "tensor": [[3.99, 0, 0], [0, 3.99, 0], [0, 0, 3.33]]}, {"site": "O", "mean": -2.14, "tensor": [[-1.56, 0, 0], [0, -2.82, -0.95], [0, -0.83, -2.02]]}]}, "ground_state": {"method": "r²SCAN+U", "program": "dft", "energy_above_hull_meV_per_atom": 43, "magnetic_order": "ferromagnetic", "kind_of_order_is_decided_in_this_method": false}, "notes_on_the_results": {"notes": ["Where the gap without exact exchange is narrow or closed, as it is here, HSE06's electronic permittivity can be far off.", "The remaining notes are on the crystal's structure and ground state.", "Another structure of this formula, one built by analogy in space group Imma, lies 29 meV per atom below the crystal.", "The magnetic order is undecided, since the lowest states are too close to rank with confidence.", "The gap depends on the order: in r²SCAN+U and on the same k-points, another state, with opposed spins and no net moment, has a gap that is 0.11 eV wider."]}, "run_times": {"this_property": ["HSE06 single point (14 atoms, 75 k-points, spin-polarised): 54 s on 16 vCPUs (Intel Xeon).", "HSE06 DFPT permittivity and Born charges with their ground state (14 atoms, 75 k-points, spin-polarised): 11 min on 16 vCPUs (AMD EPYC).", "Together these used 3.3 vCPU-hours."]}}